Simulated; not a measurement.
{"formula": "Sr3CaO4", "space_group": "Cmmm", "property": "point defect", "of": {"defect": "N on O's site", "site": ["O", "4h", 0.2589, 0, 0.5]}, "method": {"name": "r²SCAN supercell at one k-point, searched from several starting structures in PBEsol, relaxed in VASP, given its energies by single points in our DFT code, corrected for its size, and set against HSE06's band edges", "program": "VASP 6.6.1 for the supercells' structures, with our DFT code for their energies, our DFT code for the band edges and the permittivity, and pydefect 0.10.1 for the correction", "known_error": "Twenty-four acceptors' levels were 0.26 eV from measured ones on average, and mostly too deep; formation energies were 0.5 eV off for Schottky and Frenkel pairs, nearly all in halides, and a like calculation of neutral oxygen vacancies was 0.8 eV off. All those tests but the oxygen vacancies' had VASP's energies for the supercells, and not our DFT code's. The cells weren't relaxed again in our DFT code, which would usually change the energies only slightly. A capture's relaxation and emission peak are more sensitive to that."}, "notes": ["Charges from +1 to −1 were calculated, in a supercell of 48 atoms whose images lie 9.5 Å apart. There, at one mean-value k-point, away from Γ, VASP relaxed eleven defect structures with PBEsol, and then, with r²SCAN, the best at each charge that the defect held. A relaxation stops, often at its first step in the second functional, once it is predicted to gain under 4 meV more in the first or 8 meV in the second, and that gain is counted. One that runs out of steps may have up to 50 meV left. The size correction (after Kumagai and Oba) uses a static permittivity of 17.9 to 18.6 by axis. Of two sites it is on the one that is lowest at a charge of −1, by 0.19 eV in PBEsol. Its other charges were started only there, and on another site its levels may differ.", "Each charge's spin was chosen at a k-point that splits degenerate levels, and in PBEsol unless another came close there, so a higher one may be the true one. Only the nearest neighbours are listed, so longer bonds may be left out. HSE06 often makes so wide a gap too narrow, by a few tenths of an eV or, in the widest, by over 2 eV, so levels may lie further from one edge or both than is given, and one just inside the true gap may be missed. The edges' error also passes into the formation energies of charged states, and of those with a shallow or localised carrier.", "The remaining notes are on the crystal's structure and ground state.", "The gap in r²SCAN is typically 20 to 30% too narrow, by our tests."], "values": {"host_band_gap_eV": 4.81, "stable_charges": [1, 0, -1], "transition_levels": [{"charges": "+1/0", "above_valence_band_eV": null, "below_conduction_band_eV": null}, {"charges": "0/-1", "above_valence_band_eV": 2.48, "below_conduction_band_eV": 2.33}], "formation_energy_with_fermi_level_at_valence_band_top_eV": {"+1": null, "0": 1.1, "-1": 3.58}, "formation_energy_with_fermi_level_in_mid_gap_eV": 1.1, "growth_for_these_energies": {"favours_the_defect": "most", "chemical_potentials_from_elements_at_0_K_eV": {"N": -1.03, "O": -5.44}, "in_equilibrium_with": ["the phases into which the crystal would decompose, in its place", "N₂ gas at 1000 K and 1 bar", "solid SrO from the Materials Project", "solid Sr₂N from the Materials Project"]}, "unpaired_electrons": {"+1": null, "0": 1, "-1": 0}, "capture_of_a_carrier": {"charge_before": -1, "captures": "hole", "zero_phonon_line_eV": 2.48, "relaxation_energy_eV": 0.89, "mean_phonon_energy_meV": 44, "huang_rhys_factor": 20.2, "classical_barrier_to_nonradiative_capture_eV": 0.71, "emission_peak_if_radiative_eV": 1.59, "emission_width_at_300_K_eV": 0.56}}, "structure": {"cell": {"a": 7.181, "b": 10.146, "c": 3.587}, "sites": [["Sr", "2a", 0, 0, 0], ["Sr", "4f", 0.25, 0.25, 0.5], ["Ca", "2b", 0.5, 0, 0], ["O", "4h", 0.2589, 0, 0.5], ["O", "4i", 0, 0.2551, 0]], "relaxed_in": "r²SCAN", "starting_structure": "a calculated one from the Alexandria database"}, "ground_state": {"method": "r²SCAN", "program": "our DFT code", "energy_above_hull_meV_per_atom": 27, "magnetic_order": "none"}, "notes_on_the_results": {"notes": ["Aligned by the mean electrostatic potential, HSE06's valence-band top lies 0.75 eV below r²SCAN's, and its conduction-band bottom 0.32 eV above r²SCAN's, whose gap is 3.74 eV with the supercell's settings. Unless it is said below, a deep level stays put while those edges move, so its depth changes by that edge's shift.", "The formation energies and levels are from single points in our DFT code with r²SCAN, at the same k-point, on the structures that VASP relaxed: the perfect cell's and the defect's at charges of +1, 0 and −1. The elements' energies are our DFT code's too, as the chemical potentials are. The structures, the spins, the orbitals that decide which states count and the relaxation that follows a capture are VASP's. So are r²SCAN's own gap and band edges above, and the energy by which the perfect crystal traps a carrier, which therefore compares only roughly with the energies here.", "At a charge of −1, it has 2 Ca at 2.44 Å and 4 Sr at 2.54 Å, where O had 2 Ca at 2.49 Å and 4 Sr at 2.54 to 2.58 Å. At a charge of 0, with one unpaired electron and 84% of the atoms' spin on one N, it has 2 Ca at 2.54 Å and 4 Sr at 2.54 to 2.66 Å, where O had 2 Ca at 2.49 Å and 4 Sr at 2.54 to 2.58 Å. At a charge of +1, with two unpaired electrons and 78% of the atoms' spin on one N, it has 2 Ca at 2.56 to 2.64 Å and 4 Sr at 2.64 to 2.75 Å, where O had 2 Ca at 2.49 Å and 4 Sr at 2.54 to 2.58 Å.", "These energies put the crystal 27 meV per atom above its competing phases of other formulas, which is within the functional's error, so it is taken as level with them, which narrows the chemical potentials' range or fixes them.", "At a charge of −1 the defect can capture a hole from the valence-band top, which frees 2.48 eV. The atoms then move, by 1.7 amu^½ Å in mass-weighted distance, and give 0.89 eV to phonons, so the emission peaks at 1.59 eV. Of that relaxation, 0.49 eV is the correction for the cell's size, mostly for the ions' polarisation beyond it. The motion and its forces are only those within the cell. By the forces that set off that motion, the phonons' mean energy is 44 meV, and so the Huang–Rhys factor is 20. That makes the band 0.46 eV wide at half its height in the cold, and 0.56 eV at 300 K. The two states' parabolas cross 0.71 eV up, which is the classical barrier to capture without light. Any error in HSE06's gap passes into these energies. Stiff modes rule the phonons' mean energy, so the Huang–Rhys factor is a lower bound. The hole is taken from its band's edge, though by this method it first traps itself in this crystal, by 0.36 eV, which would lower the zero-phonon line by as much. In our tests in GaN, this method's emission peaks were 0.15 to 0.9 eV too low.", "N₂ and O₂ are taken as no richer than at 1000 K and 1 bar, and all else is at 0 K. With the Fermi level less than 1.24 eV below the conduction-band bottom its energy is below zero, so it would form until it had pushed the Fermi level back.", "With two or more holes, this defect may have a lower structure than the search found, since the atoms around it can then bond or move in more ways than were tried. So the values that this is likeliest to change aren't given, and the others are for the structures that were found."]}, "run_times": {"this_property": ["Our DFT code, r²SCAN single point (8 atoms, 80 k-points): 5 s on 4 vCPUs (AMD EPYC).", "Our DFT code, HSE06 single point with band energies, 2 runs (8 atoms, 54 k-points, bands at 1 k-point): 17 to 18 s each on 16 vCPUs (AMD EPYC).", "Our DFT code, r²SCAN single point with band energies (8 atoms, 128 k-points, bands at 4 k-points): 6 s on 4 vCPUs (AMD EPYC).", "Our DFT code, r²SCAN DFPT Γ-point phonons, permittivity and Born charges with their ground state (8 atoms, 80 k-points, further k-points of its own for the field's response): 9 s on 16 vCPUs (AMD EPYC).", "pydefect, finite-size charge corrections, 12 runs: 2 to 4 s each on 4 vCPUs, summing to 28 s.", "Our DFT code, r²SCAN single point, 4 runs (48 atoms, 1 k-point): from 12 s to 62 s (spin-polarised, charged cell) on 4 vCPUs (Intel Xeon), summing to 2.6 min.", "Its runs, timed or not, include those on the perfect crystal, and any on an element, but not those behind its hull of competing phases."]}}